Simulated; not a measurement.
{"formula": "Li4DyHo3S8", "space_group": "R-3m", "property": "relaxed structure and formation energy", "method": {"name": "r²SCAN", "program": "our DFT code", "known_error": "On compounds of trivalent lanthanides with 4f in the core in our tests, it missed measured volumes by 1.5% and five formation enthalpies by 0.1 eV per atom on average. Its competing phases and elements may have used any of our builds. Put on one zero, their energies agreed within 0.13 meV per atom in nine of ten, but about one magnetic run in fifty ended in another state."}, "notes": ["A learned potential took the relaxation's first steps, and DFT finished it. No distortion of lower symmetry was looked for, except any that an order of spins or orbitals brings, so the crystal may be unstable against one.", "The hull is built from a list of measured and predicted phases of these elements, in the same method. Most of those were relaxed by a learned potential and then loosely by DFT, which in a few left the potential's cell as it was.", "A label such as Li1 counts that element's sites, in the structure's order.", "The formation energy is relative to bcc Li, hcp Dy (taken without spin, though weak 5d moments would lower that metal by about 20 meV per atom in r²SCAN with 4f frozen), hcp Ho (taken without spin, though weak 5d moments would lower that metal by about 20 meV per atom in r²SCAN with 4f frozen) and orthorhombic S₈.", "Our list of phases has no other structure of this formula, so none was compared.", "Dy and Ho are calculated as trivalent, with their 4f electrons held in the core, so those moments and levels are left out. Their PAW files are pslibrary's, regenerated with an added f projector that was set by agreement with VASP.", "Holding 4f in the core leaves false steps in formation energy from one lanthanide to the next. The energy above the hull mostly cancels these steps. A frozen 4f shell overstates the lanthanides' contraction. In our r²SCAN tests against measured cells, insulators' volumes were typically 2% too large with Pr or Nd and 1 to 2% too small with Dy to Tm, against 0.5% too large with Y, La or Lu.", "The gap in r²SCAN is usually too narrow, but the 4f levels that are left out, above all Pr's and Tb's, can really lie inside a wide gap, and make the real one narrower still."], "caution": "Some of these results are doubtful; see the notes after them.", "structure": {"cell": {"a": 7.776, "c": 18.494}, "sites": [["Li", "3a", 0, 0, 0], ["Li", "9e", 0.5, 0, 0], ["Dy", "3b", 0, 0, 0.5], ["Ho", "9d", 0.5, 0, 0.5], ["S", "6c", 0, 0, 0.2495], ["S", "18h", 0.1661, 0.8339, 0.0837]], "relaxed_in": "r²SCAN", "before_relaxation": {"source": "a calculated one from the Alexandria database", "space_group": "R-3m", "cell": {"a": 7.798, "c": 18.517}, "sites": [["Li", "3a", 0, 0, 0], ["Li", "9e", 0.5, 0, 0], ["Dy", "3b", 0, 0, 0.5], ["Ho", "9d", 0.5, 0, 0.5], ["S", "6c", 0, 0, 0.2498], ["S", "18h", 0.1662, 0.8338, 0.0834]]}}, "values": {"formation_energy_eV_per_atom": -2.131, "energy_above_hull_meV_per_atom": 0, "band_gap_eV": 2.35, "density_g_per_cm3": 4.84, "volume_Å3_per_atom": 20.18, "magnetic_order_without_4f_moments": "none", "dimensions_of_bonding": 3, "is_polar": false, "nearest_neighbours_Å": {"Ho–S": 2.72, "Li–S": 2.72, "Dy–S": 2.73}, "neighbours": {"Li1": "6 S at 2.72 Å [LiS₆ octahedron]", "Li2": "6 S at 2.73 Å [LiS₆ octahedron]", "Dy": "6 S at 2.73 Å [DyS₆ octahedron]", "Ho": "6 S at 2.72 Å [HoS₆ octahedron]", "S1": "3 Ho at 2.72 Å and 3 Li at 2.73 Å", "S2": "2 Ho at 2.72 Å, 3 Li (1 at 2.72 and 2 at 2.73 Å) and 1 Dy at 2.73 Å"}, "shortest_distances_of_other_pairs_Å": {"Li–Dy": 3.81, "Li–Ho": 3.81, "Li–Li": 3.89, "Dy–Ho": 3.89, "Ho–Ho": 3.89}, "lowest_mixture_of_other_formulas": [{"formula": "LiHoS2", "space_group": "R-3m", "share_of_atoms": 0.75, "formation_energy_eV_per_atom": -2.132, "structure_is_from": "the Materials Project"}, {"formula": "LiDyS2", "space_group": "R-3m", "share_of_atoms": 0.25, "formation_energy_eV_per_atom": -2.126, "structure_is_from": "the Materials Project"}], "energy_above_that_mixture_meV_per_atom": 0}, "notes_on_the_results": {"notes": ["Through its 6 S, Li1 shares edges with 6 Li and 6 Ho, and corners with 6 Dy. Through its 6 S, Li2 shares edges with 6 Li, 2 Dy and 4 Ho, and corners with 6 Ho. Through its 6 S, Dy shares edges with 6 Li and 6 Ho, and corners with 6 Li. Through its 6 S, Ho shares edges with 6 Li, 2 Dy and 4 Ho, and corners with 6 Li.", "No moments survive from a start with parallel spins.", "Whether the band gap is direct is left open, since the calculated cell is nearly 4 copies of a smaller one, whose bands it folds together."]}, "run_times": {"relaxation_and_ground_state": ["The learned potential PET-OMat, first guess at the structure, which DFT may not use (16 atoms): 6 s on 4 vCPUs (Intel Xeon).", "Our DFT code, r²SCAN single point, 2 runs (16 atoms): 15 s (5×5×5 k-mesh) and 17 s (3×3×3 k-mesh, spin-polarised) on 4 vCPUs (Intel Xeon).", "Our DFT code, r²SCAN relaxation (16 atoms, 3×3×3 k-mesh, 6 steps): 16 s on 4 vCPUs (Intel Xeon).", "Our DFT code, r²SCAN single point with band energies (16 atoms, 3×3×3 k-mesh, bands at 49 k-points): 8 s on 16 vCPUs (Intel Xeon).", "Our DFT code, r²SCAN single point with band energies (16 atoms, 3×3×3 k-mesh, bands at 15 k-points): 12 s on 4 vCPUs (Intel Xeon).", "Together these used 6.5 vCPU-minutes."]}}